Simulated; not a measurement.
{"formula": "Ba2Cd(BO3)2", "space_group": "C2/m", "property": "phonon spectrum", "method": {"name": "harmonic phonons by finite displacements in r²SCAN", "program": "The DFT code for the forces and phonopy 4.13 for the interpolation, with our own scripts for the force constants and sums", "known_error": "In our tests of r²SCAN on insulators without moments, the highest optical frequency at Γ, without any longitudinal shift, was typically 1.3% from the measured one (91 crystals) and the entropy at 298 K 1.2% (62), with nine in ten within about 6 and 4%, but one soft polar mode was 30% too low."}, "notes": ["The force constants are from frozen waves at 6 distinct wavevectors, on a superlattice that is at least 10 Å across.", "The LO–TO splitting is from Born charges and ε∞ found by perturbation theory with r²SCAN.", "The optical frequencies at Γ are without the shift of the longitudinal modes.", "The sums over the modes are given whether or not the crystal survives to each temperature, and leave out anharmonicity and thermal expansion.", "An instability between the calculated wavevectors could be missed, as could a weak one to a uniform strain.", "The Debye temperature is that of a Debye spectrum with the same mean frequency, and can lie far from the usual one, which rests on the sound waves.", "The dispersion's lines are in the reciprocal axes of the conventional cell, and run from Γ up to the wave that doubles the primitive cell. A point with * is interpolated, which is least sure for the lowest branches, and can make a real mode imaginary. At ζ = 0 the longitudinal modes have their shift for that direction.", "Wavevectors q are in the reciprocal axes of the conventional cell.", "The remaining notes are on the crystal's structure and ground state.", "The gap in r²SCAN is typically 20 to 30% too narrow, by our tests."], "values": {"has_imaginary_modes": false, "highest_frequency_cm-1": 1334, "optical_frequencies_at_gamma_cm-1": [84, 86, 108, 110, 120, 121, 154, 175, 176, 176, 193, 194, 209, 223, 228, 257, 300, 313, 556, 556, 571, 583, 734, 771, 913, 922, 1153, 1186, 1215, 1229], "highest_longitudinal_frequency_at_gamma_cm-1": 1333, "frequencies_at_zone_boundary_cm-1": {"q = (0, 0, 1/2)": [39, 57, 58, 63, 90, 104, 110, 124, 126, 166, 167, 172, 174, 196, 206, 230, 231, 263, 288, 306, 310, 549, 562, 576, 577, 750, 771, 918, 920, 1163, 1174, 1223, 1230], "q = (1/2, 1/2, 0)": [50, 72, 86, 86, 103, 113, 120, 120, 151, 158, 163, 185, 191, 212, 216, 219, 230, 277, 286, 317, 352, 568, 568, 588, 590, 734, 771, 901, 912, 1177, 1194, 1219, 1303], "q = (1, 0, 1/2)": [61, 64, 77, 94, 101, 112, 122, 125, 150, 162, 170, 177, 191, 231, 232, 238, 251, 260, 296, 302, 313, 558, 560, 597, 605, 744, 767, 907, 915, 1160, 1165, 1236, 1309], "q = (1/2, 1/2, 1/2)": [70, 71, 79, 84, 102, 113, 126, 135, 140, 161, 171, 193, 196, 207, 231, 231, 236, 262, 277, 324, 348, 564, 572, 586, 590, 744, 766, 905, 908, 1185, 1207, 1231, 1253], "q = (1, 0, 0)": [70, 73, 80, 91, 96, 110, 112, 144, 145, 149, 185, 186, 196, 197, 198, 239, 243, 248, 273, 324, 332, 552, 567, 599, 600, 735, 772, 910, 913, 1148, 1178, 1275, 1277]}, "dispersion_cm-1": {"(ζ, 0, 0)": {"ζ = 0": [0, 0, 0, 84, 86, 108, 110, 120, 125, 154, 175, 175, 183, 194, 209, 223, 228, 251, 300, 313, 319, 556, 556, 571, 587, 735, 771, 913, 922, 1153, 1186, 1215, 1332], "ζ = 1/2*": [44, 49, 84, 92, 93, 97, 118, 126, 130, 152, 177, 179, 187, 198, 225, 230, 233, 248, 288, 315, 318, 552, 562, 588, 594, 735, 771, 911, 919, 1150, 1182, 1235, 1313], "ζ = 1": [70, 73, 80, 91, 96, 110, 112, 144, 145, 149, 185, 186, 196, 197, 198, 239, 243, 248, 273, 324, 332, 552, 567, 599, 600, 735, 772, 910, 913, 1148, 1178, 1275, 1277]}, "(0, ζ, 0)": {"ζ = 0": [0, 0, 0, 84, 86, 108, 110, 120, 121, 154, 175, 176, 193, 194, 198, 223, 228, 257, 267, 300, 360, 556, 558, 571, 583, 734, 771, 913, 922, 1153, 1215, 1229, 1299], "ζ = 1/2*": [51, 73, 81, 93, 108, 114, 117, 129, 150, 153, 167, 178, 196, 201, 215, 229, 232, 272, 287, 316, 351, 569, 574, 584, 584, 735, 771, 902, 911, 1177, 1208, 1231, 1283], "ζ = 1": [70, 73, 80, 91, 96, 110, 112, 144, 145, 149, 185, 186, 196, 197, 198, 239, 243, 248, 273, 324, 332, 552, 567, 599, 600, 735, 772, 910, 913, 1148, 1178, 1275, 1277]}, "(0, 0, ζ)": {"ζ = 0": [0, 0, 0, 84, 86, 108, 114, 120, 144, 154, 175, 175, 177, 194, 209, 223, 228, 234, 300, 313, 316, 556, 556, 571, 583, 753, 771, 914, 922, 1153, 1186, 1215, 1237], "ζ = 1/4*": [28, 29, 55, 77, 80, 100, 119, 122, 137, 161, 169, 175, 175, 194, 208, 226, 233, 241, 303, 304, 314, 551, 561, 573, 581, 752, 771, 915, 921, 1157, 1181, 1218, 1234], "ζ = 1/2": [39, 57, 58, 63, 90, 104, 110, 124, 126, 166, 167, 172, 174, 196, 206, 230, 231, 263, 288, 306, 310, 549, 562, 576, 577, 750, 771, 918, 920, 1163, 1174, 1223, 1230]}}, "density_of_states": {"bin_width_cm-1": 100, "percent_of_modes": [14, 26, 18, 6, 0, 12, 0, 6, 0, 6, 0, 5, 7, 0]}, "mean_frequency_cm-1": 429, "mean_frequency_by_element_cm-1": {"Ba": 105, "Cd": 129, "B": 876, "O": 439}, "debye_temperature_of_the_mean_frequency_K": 824, "widest_gap_cm-1": 226, "branch_groups": [{"branches": 21, "range_cm-1": [0, 360], "kinetic_energy_percent": {"O": 52, "Ba": 29, "Cd": 14}}, {"branches": 4, "range_cm-1": [549, 605], "kinetic_energy_percent": {"O": 91}}, {"branches": 1, "range_cm-1": [734, 754], "kinetic_energy_percent": {"B": 80, "O": 19}}, {"branches": 1, "range_cm-1": [766, 772], "kinetic_energy_percent": {"B": 80, "O": 20}}, {"branches": 2, "range_cm-1": [901, 922], "kinetic_energy_percent": {"O": 99}}, {"branches": 4, "range_cm-1": [1148, 1334], "kinetic_energy_percent": {"B": 74, "O": 26}}], "zero_point_energy_meV_per_atom": 79.9, "vibrational_free_energy_meV_per_atom": {"50 K": 80, "100 K": 77, "200 K": 65, "298 K": 46, "600 K": -47, "1000 K": -223}, "vibrational_entropy_J_per_K_mol_atoms": {"50 K": 2.2, "100 K": 7.1, "200 K": 15.7, "298 K": 22.2, "600 K": 36.1, "1000 K": 47.8}, "isochoric_heat_capacity_J_per_K_mol_atoms": {"50 K": 4.5, "100 K": 9.8, "200 K": 14.9, "298 K": 17.7, "600 K": 21.9, "1000 K": 23.7}, "isochoric_specific_heat_at_298_K_J_per_g_K": 0.385, "mean_on_site_force_constant_N_per_m": {"Ba": 107, "Cd": 141, "B": 582, "O": 273}, "rms_displacement_along_one_axis_at_298_K_Å": {"Ba": 0.09, "Cd": 0.087, "B": 0.083, "O": 0.103}, "rms_displacement_along_one_axis_at_0_K_Å": {"Ba": 0.037, "Cd": 0.038, "B": 0.054, "O": 0.062}, "rms_displacement_by_axis_at_298_K_Å": {"Ba": {"a": 0.078, "b": 0.085, "c": 0.103}, "Cd": {"a": 0.091, "b": 0.079, "c": 0.086}, "B": {"a": 0.081, "b": 0.078, "c": 0.089}, "O": {"a": 0.093, "b": 0.088, "c": 0.123}}}, "structure": {"cell": {"a": 9.696, "b": 5.375, "c": 6.561, "beta": 118.63}, "sites": [["Ba", "4i", 0.2106, 0, 0.687], ["Cd", "2a", 0, 0, 0], ["B", "4i", 0.4396, 0, 0.241], ["O", "4i", 0.2816, 0, 0.1732], ["O", "8j", 0.0213, 0.278, 0.2741]], "relaxed_in": "r²SCAN", "starting_structure": "a calculated one from the Materials Project"}, "ground_state": {"method": "r²SCAN", "program": "dft", "energy_above_hull_meV_per_atom": 0, "magnetic_order": "none"}, "notes_on_the_results": {"notes": ["The zone's boundary is listed only where a wave doubles the cell. The softest mode there has 49% of its kinetic energy on Ba, 25% on O and 22% on Cd. O moves furthest."]}, "run_times": {"this_property": ["r²SCAN single point, 23 runs (11 atoms, 96 k-points): 12 to 19 s each on 4 vCPUs (AMD EPYC), summing to 6.2 min.", "r²SCAN single point, 69 runs (22 atoms, 48 k-points): 6 to 15 s each on 16 vCPUs (AMD EPYC), summing to 11 min.", "r²SCAN DFPT permittivity and Born charges with their ground state (11 atoms, 60 k-points, further k-points of its own for the field's response): 8 s on 16 vCPUs (AMD EPYC).", "phonopy, phonon spectrum and thermal properties from given force constants (11 atoms): 7 s on 4 vCPUs (AMD EPYC).", "phonopy, phonon density of states from given force constants (11 atoms): 4 s on 4 vCPUs (AMD EPYC).", "phonopy, phonon dispersion from given force constants (11 atoms): 2 s on 4 vCPUs (AMD EPYC).", "Together these used 3.5 vCPU-hours."]}}